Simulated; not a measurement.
{"formula": "Sr2CeThAs4", "space_group": "P2/m", "property": "effective masses", "method": {"name": "r²SCAN+rVV10 without spin–orbit coupling or phonons, as the bare bands' conductivity masses, averaged over each edge's carriers at 300 K", "program": "The DFT code and BoltzTraP2 26.3.1"}, "notes": ["A carrier's mass is the harmonic mean over directions.", "The distance to the next band is the least at one k-point, among the states within 0.1 eV of the edge.", "A density-of-states mass gives the effective density of states at 300 K, and can lie under the conductivity mass where a band isn't parabolic.", "Values are capped at 50 mₑ. A heavier mass is only rough, and the interpolation's noise can make it far too light.", "In reality an actinide's 5f bands are much changed by spin–orbit coupling and by correlation, which are left out, so the figures for any edge that is made of them are only a rough guide.", "Coordinates of k are in the reciprocal axes of the conventional cell.", "The remaining notes are on the crystal's structure and ground state.", "r²SCAN leaves the 4f electron of trivalent Ce at the Fermi level, which can make an insulator a metal. A partly filled 4f shell has several states in r²SCAN, and a calculation can end in one that is up to 0.1 eV per atom above the lowest.", "With spin–orbit coupling a gap in r²SCAN+rVV10 is usually too narrow, so it needn't be nearer the real one than the gap without."], "caution": "Some of these results are doubtful; see the notes after them.", "values": {"electron_mass_mₑ": 38, "electron_masses_by_direction_mₑ": {"along b": 19, "at 2° from [101]": "over 50", "at 2° from [10−1]": "over 50"}, "electron_density_of_states_mass_mₑ": 14, "effective_density_of_conduction_states_at_300_K_per_cm3": 1.3e+21, "conduction_bottom_at": "zone-boundary point k = (0.5, 0, −0.5)", "distance_to_the_next_conduction_band_eV": 0.05, "hole_mass_mₑ": 0.86, "hole_masses_by_direction_mₑ": {"along b": 0.71, "at 9° from the normal to the bc plane": 0.82, "at 9° from c": 1.2}, "hole_density_of_states_mass_mₑ": 1.3, "effective_density_of_valence_states_at_300_K_per_cm3": 3.7e+19, "valence_top_at": "Γ", "distance_to_the_next_valence_band_eV": 0.0}, "structure": {"cell": {"a": 7.491, "b": 4.327, "c": 7.547, "beta": 109.34}, "sites": [["Sr", "1a", 0, 0, 0], ["Sr", "1e", 0.5, 0.5, 0], ["Ce", "1f", 0, 0.5, 0.5], ["Th", "1g", 0.5, 0, 0.5], ["As", "2m", 0.2374, 0, 0.7226], ["As", "2n", 0.2548, 0.5, 0.2742]], "relaxed_in": "r²SCAN+rVV10", "starting_structure": "a calculated one from the Alexandria database"}, "ground_state": {"method": "r²SCAN+rVV10", "program": "dft", "energy_above_hull_meV_per_atom": 1, "magnetic_order": "none"}, "notes_on_the_results": {"notes": ["Electrons, whose edge lies at the zone-boundary point k = (0.5, 0, −0.5): 19.3 mₑ along b, 52 at 2° from [101] and 120 at 2° from [10−1], with a harmonic mean of 38.0. Their density-of-states mass, with all bands and valleys, is 13.7 mₑ. At the edge's own wavevector, the next band lies 0.16 eV higher. Among the states within 0.1 eV of the edge, that vertical distance falls to about 0.05 eV.", "HSE06 puts the conduction bottom at zone-boundary point k = (0.5, 0.5, −0.5), so the electrons' masses may differ from these.", "The conduction band may be cerium's 4f, which r²SCAN misplaces.", "The remaining notes are on the crystal's structure and ground state.", "At its size, the gap in r²SCAN+rVV10 is typically 20 to 40% too narrow, by our tests, and can be under half the real one.", "Its Ce comes out tetravalent, with no moment, which is doubtful in a compound without N, O, F or Cl: in our tests Ce was trivalent in all 30 such compounds that had a gap and a measured structure, though most of their formulas ask for that. So the real crystal, if it exists, may have moments on Ce, and then a narrower gap or none, whatever the method's usual error."], "on_the_method": {"known_error": "We have no test on bands as narrow as its electrons', whose masses depend strongly on the functional, and whose real carriers often hop as small polarons."}}, "run_times": {"this_property": ["r²SCAN+rVV10 single point with band energies, 5 runs (8 atoms, 96 k-points): from 6 s (bands at 72 k-points) to 33 s (bands at 256 k-points) on 16 vCPUs, summing to 71 s.", "r²SCAN+rVV10 single point with band energies (8 atoms, 96 k-points, bands at 16 k-points): 15 s on 4 vCPUs (Intel Xeon).", "BoltzTraP2, band interpolation and Boltzmann transport (8 atoms, 14 bands, 601 irreducible k-points): 38 s on 4 vCPUs (AMD EPYC).", "Together these used 22 vCPU-minutes."]}}